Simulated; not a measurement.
{"material": "amorphous Dy₀.₉Si₀.₁O₁.₃₃N₀.₁₅ on 4H-SiC", "family": "amorphous insulators on GaN and silicon carbide", "design": {"channel": "4H-SiC", "host": "Dy", "guest": "Si", "share": 0.1, "nitrogen": 0.1}, "what": "one periodic stack of amorphous Dy₀.₉Si₀.₁O₁.₃₃N₀.₁₅ and 4H-SiC(0001), with two interfaces", "formula": "Dy35C120H24N7O62Si124", "method": "Quenched from the melt with the learned potential PET-MAD, and partly relaxed in r²SCAN (our DFT code) with the channel's inner planes held. The barriers use this stack's line-up, HSE06 edges for the channel, and dielectric-dependent PBE0 edges for the vibrating glass. The channel is two mirrored halves, whose backs are capped with hydrogen and face each other across a gap.", "check_against_measurements": {"summary": "Barriers for holes were compared with 18 photoemission values from three groups, mostly of simple oxides on GaN. A change of insulator within one group's values was 0.63 eV off, against 1.03 eV for predicting no change, but among the metal oxides alone it was hardly better than predicting no change. Barriers for electrons failed the same check (1.6 eV off, no better than no change), and oxynitrides, the interface's own dipole and the other properties are unchecked.", "properties": {"barrier for holes": {"bar": "missed, with an error in a change of 0.63 eV, where 0.5 was allowed and predicting no change gives 1.03", "least_change_taken_as_resolved": "0.65 eV"}}, "failed": {"barrier for electrons": "an error in a change of 1.63 eV, against a bar of 0.50 and 1.60 for predicting no change"}}, "known_limit": "Against 12 measured cases on GaN and SiC, ten of this method's conduction edges were within about 0.8 eV, as often high as low. MgO's was about 3 eV too low, and that of an oxide of Al and Ti 1.5 eV too high. So a change in the barrier for electrons between insulators was no better than predicting none. Where our DFT code holds a lanthanide's 4f shell in the core, it uses pslibrary's PAW files with an added f projector. That projector was set by agreement with VASP, so a repeat in VASP isn't wholly independent.", "caveats": ["The learned potential treated Dy as Y. DFT has Dy with its 4f shell in the core, so the edges leave out any 4f levels.", "By our own rule, a cell is partly crystallised if its cations' strongest Bragg peak is over half a perfect crystal's. Glassy ones have 0.15 to 0.4 of it, and some lie between.", "The hybrid's gaps of these glasses can miss those of real films by about 2 eV either way. Silica's is 9.9 eV against a measured 8.9 (Afanas'ev and Stesmans, 2000), and MgO's barriers on GaN are 2.3 eV for holes and 0.1 for electrons, against a measured 1.2 and 2.8 (Supardan and colleagues, 2019)."], "quench_ps": 13.8, "partly_crystallised": false, "strongest_bragg_peak_of_the_cations": 0.321, "barriers_ev": {"electrons": 0.583, "holes": 1.016}, "r2scan_gap_at_one_k_point_ev": 1.324, "largest_force_left_ev_angstrom": 0.055, "structure_from_learned_potential": {"lattice_angstrom": [[9.228, 5.328, 0.0], [-9.228, 5.328, 0.0], [0.0, 0.0, 45.45]], "sites_fractional": [["Si", 0.0008, 0.5083, 0.6031], ["Si", 0.1659, 0.8412, 0.6034], ["Si", 0.9969, 0.0007, 0.6042], ["Si", 0.1663, 0.3351, 0.6047], ["Si", 0.3324, 0.6725, 0.6052], ["Si", 0.3376, 0.1704, 0.6036], ["Si", 0.5, 0.5021, 0.6018], ["Si", 0.6664, 0.833, 0.6042], ["Si", 0.5001, 0.003, 0.6044], ["Si", 0.6688, 0.3394, 0.6025], ["Si", 0.8309, 0.6675, 0.6009], ["Si", 0.8287, 0.1634, 0.6031], ["C", 0.1681, 0.6729, 0.5898], ["C", 0.3349, 0.0037, 0.5896], ["C", 0.1668, 0.1683, 0.5908], ["C", 0.3317, 0.5031, 0.5909], ["C", 0.5001, 0.8356, 0.5906], ["C", 0.4998, 0.3359, 0.5885], ["C", 0.6649, 0.6682, 0.5883], ["C", 0.832, 0.9996, 0.5894], ["C", 0.6657, 0.1691, 0.5896], ["C", 0.8351, 0.5036, 0.5881], ["C", 0.9976, 0.836, 0.5893], ["C", 0.999, 0.3356, 0.591], ["Si", 0.1673, 0.668, 0.548], ["Si", 0.3339, 0.0006, 0.5479], ["Si", 0.1666, 0.167, 0.5483], ["Si", 0.3327, 0.5005, 0.5481], ["Si", 0.4998, 0.8337, 0.5483], ["Si", 0.4997, 0.3334, 0.5473], ["Si", 0.6662, 0.6671, 0.5471], ["Si", 0.833, 0.9996, 0.5478], ["Si", 0.6662, 0.1668, 0.5478], ["Si", 0.8338, 0.5005, 0.547], ["Si", 0.9996, 0.8339, 0.5476], ["Si", 0.9999, 0.3336, 0.5482], ["C", 0.1667, 0.5, 0.5338], ["C", 0.3333, 0.8333, 0.5338], ["C", 0.1667, 1.0, 0.5338], ["C", 0.3333, 0.3333, 0.5338], ["C", 0.5, 0.6667, 0.5338], ["C", 0.5, 0.1667, 0.5338], ["C", 0.6667, 0.5, 0.5338], ["C", 0.8333, 0.8333, 0.5338], ["C", 0.6667, 1.0, 0.5338], ["C", 0.8333, 0.3333, 0.5338], ["C", 0.0, 0.6667, 0.5338], ["C", 0.0, 0.1667, 0.5338], ["Si", 0.1667, 0.5, 0.4922], ["Si", 0.3333, 0.8333, 0.4922], ["Si", 0.1667, 1.0, 0.4922], ["Si", 0.3333, 0.3333, 0.4922], ["Si", 0.5, 0.6667, 0.4922], ["Si", 0.5, 0.1667, 0.4922], ["Si", 0.6667, 0.5, 0.4922], ["Si", 0.8333, 0.8333, 0.4922], ["Si", 0.6667, 1.0, 0.4922], ["Si", 0.8333, 0.3333, 0.4922], ["Si", 0.0, 0.6667, 0.4922], ["Si", 0.0, 0.1667, 0.4922], ["C", 0.1667, 0.6667, 0.4783], ["C", 0.3333, 0.0, 0.4783], ["C", 0.1667, 0.1667, 0.4783], ["C", 0.3333, 0.5, 0.4783], ["C", 0.5, 0.8333, 0.4783], ["C", 0.5, 0.3333, 0.4783], ["C", 0.6667, 0.6667, 0.4783], ["C", 0.8333, 0.0, 0.4783], ["C", 0.6667, 0.1667, 0.4783], ["C", 0.8333, 0.5, 0.4783], ["C", 0.0, 0.8333, 0.4783], ["C", 0.0, 0.3333, 0.4783], ["Si", 0.1667, 0.6667, 0.4367], ["Si", 0.3333, 0.0, 0.4367], ["Si", 0.1667, 0.1667, 0.4367], ["Si", 0.3333, 0.5, 0.4367], ["Si", 0.5, 0.8333, 0.4367], ["Si", 0.5, 0.3333, 0.4367], ["Si", 0.6667, 0.6667, 0.4367], ["Si", 0.8333, 0.0, 0.4367], ["Si", 0.6667, 0.1667, 0.4367], ["Si", 0.8333, 0.5, 0.4367], ["Si", 0.0, 0.8333, 0.4367], ["Si", 0.0, 0.3333, 0.4367], ["C", 1.0, 0.5, 0.423], ["C", 0.1667, 0.8333, 0.423], ["C", 0.0, 0.0, 0.423], ["C", 0.1667, 0.3333, 0.423], ["C", 0.3333, 0.6667, 0.423], ["C", 0.3333, 0.1667, 0.423], ["C", 0.5, 0.5, 0.423], ["C", 0.6667, 0.8333, 0.423], ["C", 0.5, 1.0, 0.423], ["C", 0.6667, 0.3333, 0.423], ["C", 0.8333, 0.6667, 0.423], ["C", 0.8333, 0.1667, 0.423], ["Si", 1.0, 0.5, 0.3814], ["Si", 0.1667, 0.8333, 0.3814], ["Si", 0.0, 0.0, 0.3814], ["Si", 0.1667, 0.3333, 0.3814], ["Si", 0.3333, 0.6667, 0.3814], ["Si", 0.3333, 0.1667, 0.3814], ["Si", 0.5, 0.5, 0.3814], ["Si", 0.6667, 0.8333, 0.3814], ["Si", 0.5, 1.0, 0.3814], ["Si", 0.6667, 0.3333, 0.3814], ["Si", 0.8333, 0.6667, 0.3814], ["Si", 0.8333, 0.1667, 0.3814], ["C", 0.1667, 0.6667, 0.3675], ["C", 0.3333, 0.0, 0.3675], ["C", 0.1667, 0.1667, 0.3675], ["C", 0.3333, 0.5, 0.3675], ["C", 0.5, 0.8333, 0.3675], ["C", 0.5, 0.3333, 0.3675], ["C", 0.6667, 0.6667, 0.3675], ["C", 0.8333, 0.0, 0.3675], ["C", 0.6667, 0.1667, 0.3675], ["C", 0.8333, 0.5, 0.3675], ["C", 0.0, 0.8333, 0.3675], ["C", 0.0, 0.3333, 0.3675], ["H", 0.1667, 0.6667, 0.3439], ["H", 0.3333, 0.0, 0.3439], ["H", 0.1667, 0.1667, 0.3439], ["H", 0.3333, 0.5, 0.3439], ["H", 0.5, 0.8333, 0.3439], ["H", 0.5, 0.3333, 0.3439], ["H", 0.6667, 0.6667, 0.3439], ["H", 0.8333, 0.0, 0.3439], ["H", 0.6667, 0.1667, 0.3439], ["H", 0.8333, 0.5, 0.3439], ["H", 0.0, 0.8333, 0.3439], ["H", 0.0, 0.3333, 0.3439], ["Si", 0.9997, 0.4989, 0.9994], ["Si", 0.1728, 0.8378, 0.0002], ["Si", 0.0033, 0.0057, 0.9981], ["Si", 0.1698, 0.3375, 0.9992], ["Si", 0.3303, 0.6676, 0.9994], ["Si", 0.3356, 0.167, 0.0003], ["Si", 0.4995, 0.5061, 0.0005], ["Si", 0.6709, 0.838, 0.9992], ["Si", 0.5041, 0.0003, 0.9976], ["Si", 0.6633, 0.3325, 0.999], ["Si", 0.8344, 0.6676, 0.0078], ["Si", 0.8382, 0.1706, 0.9984], ["C", 0.1647, 0.6678, 0.0138], ["C", 0.3381, 0.0017, 0.0138], ["C", 0.1681, 0.1678, 0.0133], ["C", 0.3335, 0.5036, 0.0142], ["C", 0.5018, 0.8335, 0.0129], ["C", 0.5004, 0.337, 0.0136], ["C", 0.669, 0.6708, 0.0144], ["C", 0.837, 0.0034, 0.0129], ["C", 0.6692, 0.1686, 0.0127], ["C", 0.832, 0.4988, 0.0136], ["C", 0.0027, 0.8372, 0.0129], ["C", 0.0015, 0.335, 0.0137], ["Si", 0.1668, 0.6667, 0.0552], ["Si", 0.335, 0.0002, 0.0552], ["Si", 0.1666, 0.167, 0.055], ["Si", 0.3328, 0.5004, 0.0553], ["Si", 0.5003, 0.8337, 0.0547], ["Si", 0.4996, 0.3334, 0.0552], ["Si", 0.6663, 0.6674, 0.0564], ["Si", 0.8341, 0.0014, 0.0548], ["Si", 0.6668, 0.1665, 0.0546], ["Si", 0.8329, 0.4987, 0.056], ["Si", 0.0011, 0.835, 0.0559], ["Si", 0.0004, 0.3335, 0.0551], ["C", 0.1667, 0.5, 0.0691], ["C", 0.3333, 0.8333, 0.0691], ["C", 0.1667, 1.0, 0.0691], ["C", 0.3333, 0.3333, 0.0691], ["C", 0.5, 0.6667, 0.0691], ["C", 0.5, 0.1667, 0.0691], ["C", 0.6667, 0.5, 0.0691], ["C", 0.8333, 0.8333, 0.0691], ["C", 0.6667, 1.0, 0.0691], ["C", 0.8333, 0.3333, 0.0691], ["C", 0.0, 0.6667, 0.0691], ["C", 0.0, 0.1667, 0.0691], ["Si", 0.1667, 0.5, 0.1108], ["Si", 0.3333, 0.8333, 0.1108], ["Si", 0.1667, 1.0, 0.1108], ["Si", 0.3333, 0.3333, 0.1108], ["Si", 0.5, 0.6667, 0.1108], ["Si", 0.5, 0.1667, 0.1108], ["Si", 0.6667, 0.5, 0.1108], ["Si", 0.8333, 0.8333, 0.1108], ["Si", 0.6667, 1.0, 0.1108], ["Si", 0.8333, 0.3333, 0.1108], ["Si", 0.0, 0.6667, 0.1108], ["Si", 0.0, 0.1667, 0.1108], ["C", 0.1667, 0.6667, 0.1247], ["C", 0.3333, 0.0, 0.1247], ["C", 0.1667, 0.1667, 0.1247], ["C", 0.3333, 0.5, 0.1247], ["C", 0.5, 0.8333, 0.1247], ["C", 0.5, 0.3333, 0.1247], ["C", 0.6667, 0.6667, 0.1247], ["C", 0.8333, 0.0, 0.1247], ["C", 0.6667, 0.1667, 0.1247], ["C", 0.8333, 0.5, 0.1247], ["C", 0.0, 0.8333, 0.1247], ["C", 0.0, 0.3333, 0.1247], ["Si", 0.1667, 0.6667, 0.1662], ["Si", 0.3333, 0.0, 0.1662], ["Si", 0.1667, 0.1667, 0.1662], ["Si", 0.3333, 0.5, 0.1662], ["Si", 0.5, 0.8333, 0.1662], ["Si", 0.5, 0.3333, 0.1662], ["Si", 0.6667, 0.6667, 0.1662], ["Si", 0.8333, 0.0, 0.1662], ["Si", 0.6667, 0.1667, 0.1662], ["Si", 0.8333, 0.5, 0.1662], ["Si", 0.0, 0.8333, 0.1662], ["Si", 0.0, 0.3333, 0.1662], ["C", 1.0, 0.5, 0.1799], ["C", 0.1667, 0.8333, 0.1799], ["C", 0.0, 0.0, 0.1799], ["C", 0.1667, 0.3333, 0.1799], ["C", 0.3333, 0.6667, 0.1799], ["C", 0.3333, 0.1667, 0.1799], ["C", 0.5, 0.5, 0.1799], ["C", 0.6667, 0.8333, 0.1799], ["C", 0.5, 1.0, 0.1799], ["C", 0.6667, 0.3333, 0.1799], ["C", 0.8333, 0.6667, 0.1799], ["C", 0.8333, 0.1667, 0.1799], ["Si", 1.0, 0.5, 0.2216], ["Si", 0.1667, 0.8333, 0.2216], ["Si", 0.0, 0.0, 0.2216], ["Si", 0.1667, 0.3333, 0.2216], ["Si", 0.3333, 0.6667, 0.2216], ["Si", 0.3333, 0.1667, 0.2216], ["Si", 0.5, 0.5, 0.2216], ["Si", 0.6667, 0.8333, 0.2216], ["Si", 0.5, 1.0, 0.2216], ["Si", 0.6667, 0.3333, 0.2216], ["Si", 0.8333, 0.6667, 0.2216], ["Si", 0.8333, 0.1667, 0.2216], ["C", 0.1667, 0.6667, 0.2355], ["C", 0.3333, 0.0, 0.2355], ["C", 0.1667, 0.1667, 0.2355], ["C", 0.3333, 0.5, 0.2355], ["C", 0.5, 0.8333, 0.2355], ["C", 0.5, 0.3333, 0.2355], ["C", 0.6667, 0.6667, 0.2355], ["C", 0.8333, 0.0, 0.2355], ["C", 0.6667, 0.1667, 0.2355], ["C", 0.8333, 0.5, 0.2355], ["C", 0.0, 0.8333, 0.2355], ["C", 0.0, 0.3333, 0.2355], ["H", 0.1667, 0.6667, 0.259], ["H", 0.3333, 0.0, 0.259], ["H", 0.1667, 0.1667, 0.259], ["H", 0.3333, 0.5, 0.259], ["H", 0.5, 0.8333, 0.259], ["H", 0.5, 0.3333, 0.259], ["H", 0.6667, 0.6667, 0.259], ["H", 0.8333, 0.0, 0.259], ["H", 0.6667, 0.1667, 0.259], ["H", 0.8333, 0.5, 0.259], ["H", 0.0, 0.8333, 0.259], ["H", 0.0, 0.3333, 0.259], ["O", 0.341, 0.1642, 0.9644], ["O", 0.612, 0.9677, 0.9053], ["O", 0.8453, 0.4036, 0.8141], ["Dy", 0.6444, 0.8364, 0.7396], ["Dy", 0.1797, 0.1525, 0.6691], ["Dy", 0.8737, 0.8191, 0.6745], ["O", 0.0818, 0.0015, 0.7054], ["O", 0.9897, 0.2127, 0.7061], ["Dy", 0.8263, 0.8229, 0.9287], ["Dy", 0.5911, 0.6295, 0.8587], ["Dy", 0.5321, 0.1917, 0.67], ["O", 0.3649, 0.3082, 0.7682], ["O", 0.3149, 0.6707, 0.9638], ["O", 0.2704, 0.2379, 0.9132], ["O", 0.5157, 0.5073, 0.6387], ["O", 0.2099, 0.5605, 0.8159], ["O", 0.5742, 0.2714, 0.9025], ["O", 0.0047, 0.5216, 0.6393], ["O", 0.1166, 0.3389, 0.7703], ["Dy", 0.8829, 0.238, 0.7907], ["Dy", 0.8164, 0.0487, 0.8643], ["O", 0.4084, 0.9328, 0.8206], ["N", 0.7556, 0.2489, 0.6975], ["Dy", 0.4512, 0.7405, 0.8065], ["Dy", 0.2784, 0.0259, 0.7977], ["Dy", 0.9704, 0.3355, 0.6651], ["O", 0.5063, 0.0095, 0.6407], ["O", 0.5085, 0.5284, 0.9653], ["O", 0.3319, 0.9716, 0.7542], ["O", 0.8476, 0.1728, 0.9622], ["N", 0.4599, 0.7407, 0.8559], ["O", 0.2224, 0.7662, 0.7168], ["Dy", 0.4431, 0.9308, 0.8724], ["Dy", 0.4927, 0.7618, 0.931], ["Dy", 0.1889, 0.0157, 0.9293], ["O", 0.8203, 0.1496, 0.6392], ["O", 0.781, 0.1049, 0.7485], ["N", 0.5203, 0.9516, 0.7148], ["Dy", 0.1552, 0.7073, 0.6702], ["Dy", 0.0278, 0.8205, 0.8662], ["O", 0.5153, 0.9978, 0.962], ["O", 0.6808, 0.8332, 0.9634], ["O", 0.8848, 0.2599, 0.8972], ["O", 0.1599, 0.8547, 0.6388], ["N", 0.6617, 0.5198, 0.6893], ["Dy", 0.3637, 0.5383, 0.6752], ["Si", 0.5884, 0.0504, 0.8152], ["O", 0.0011, 0.7789, 0.916], ["O", 0.8181, 0.7981, 0.76], ["Dy", 0.1524, 0.1937, 0.7395], ["O", 0.6201, 0.4332, 0.8497], ["O", 0.5012, 0.557, 0.8076], ["O", 0.0368, 0.6429, 0.7617], ["Si", 0.8615, 0.2254, 0.7226], ["Dy", 0.1655, 0.5449, 0.7412], ["O", 0.443, 0.2071, 0.7106], ["Dy", 0.0289, 0.2173, 0.9291], ["O", 0.9255, 0.375, 0.7427], ["O", 0.9867, 0.4961, 0.9641], ["N", 0.6554, 0.1263, 0.8488], ["Si", 0.665, 0.5058, 0.6531], ["Dy", 0.8912, 0.9166, 0.8015], ["Si", 0.3697, 0.8614, 0.7348], ["O", 0.6198, 0.6656, 0.9079], ["Dy", 0.7769, 0.3639, 0.8626], ["O", 0.2916, 0.7201, 0.9044], ["O", 0.3497, 0.1754, 0.6399], ["O", 0.6716, 0.8282, 0.6402], ["Dy", 0.6572, 0.9781, 0.6715], ["Dy", 0.4843, 0.3575, 0.9378], ["O", 0.655, 0.3307, 0.9632], ["O", 0.171, 0.3396, 0.964], ["O", 0.2843, 0.3345, 0.7004], ["O", 0.6612, 0.4097, 0.7529], ["Dy", 0.3873, 0.2505, 0.8704], ["O", 0.8224, 0.8273, 0.8499], ["O", 0.5773, 0.1663, 0.7916], ["O", 0.9737, 0.1512, 0.8242], ["O", 0.7556, 0.8912, 0.6993], ["O", 0.0073, 0.0039, 0.9616], ["O", 0.8081, 0.6535, 0.6376], ["O", 0.379, 0.7507, 0.7596], ["Dy", 0.2613, 0.3621, 0.8084], ["O", 0.3269, 0.6746, 0.6417], ["O", 0.166, 0.3339, 0.6418], ["O", 0.4643, 0.6213, 0.7184], ["Dy", 0.8254, 0.4935, 0.7187], ["O", 0.9682, 0.7018, 0.6979], ["Dy", 0.6794, 0.1703, 0.9312], ["Dy", 0.5664, 0.1579, 0.7413], ["Dy", 0.0366, 0.6156, 0.8096], ["O", 0.2577, 0.9928, 0.8811], ["O", 0.0733, 0.8434, 0.8182], ["Dy", 0.12, 0.6679, 0.9358], ["O", 0.3235, 0.4193, 0.8604], ["O", 0.1482, 0.514, 0.6922], ["O", 0.9477, 0.0155, 0.9022], ["O", 0.0959, 0.0237, 0.7728], ["O", 0.9942, 0.998, 0.6406], ["O", 0.015, 0.6052, 0.8611], ["O", 0.1754, 0.8496, 0.9644], ["Dy", 0.5782, 0.3869, 0.7996], ["Dy", 0.2398, 0.5682, 0.8652], ["N", 0.6742, 0.9618, 0.8016], ["Dy", 0.0531, 0.8393, 0.7397], ["Dy", 0.4917, 0.4293, 0.7266], ["N", 0.672, 0.3632, 0.6393], ["O", 0.3545, 0.2197, 0.8233]]}, "structure_after_r2scan": {"lattice_angstrom": [[9.228, 5.328, 0.0], [-9.228, 5.328, 0.0], [0.0, 0.0, 45.45]], "sites_fractional": [["Si", 0.0001, 0.5044, 0.6032], ["Si", 0.1649, 0.8378, 0.6039], ["Si", 0.9972, 0.999, 0.6039], ["Si", 0.1664, 0.3319, 0.6047], ["Si", 0.3326, 0.6698, 0.6055], ["Si", 0.338, 0.1681, 0.6032], ["Si", 0.5009, 0.4998, 0.602], ["Si", 0.6668, 0.831, 0.604], ["Si", 0.4997, 0.0006, 0.6043], ["Si", 0.6688, 0.3359, 0.6016], ["Si", 0.8302, 0.6644, 0.6013], ["Si", 0.8275, 0.1599, 0.6028], ["C", 0.1677, 0.6701, 0.5901], ["C", 0.3338, 0.0005, 0.5897], ["C", 0.1672, 0.1663, 0.5906], ["C", 0.3323, 0.5008, 0.5912], ["C", 0.4999, 0.8334, 0.5906], ["C", 0.4996, 0.334, 0.5882], ["C", 0.6651, 0.6659, 0.5884], ["C", 0.8323, 0.9977, 0.5891], ["C", 0.6652, 0.166, 0.5891], ["C", 0.8357, 0.502, 0.588], ["C", 0.997, 0.8332, 0.5896], ["C", 0.9988, 0.3326, 0.591], ["Si", 0.1672, 0.6677, 0.5482], ["Si", 0.3337, 0.9999, 0.548], ["Si", 0.1667, 0.1666, 0.5482], ["Si", 0.3329, 0.5002, 0.5483], ["Si", 0.4997, 0.8333, 0.5484], ["Si", 0.4996, 0.3331, 0.5473], ["Si", 0.6663, 0.6667, 0.5473], ["Si", 0.833, 0.9992, 0.5478], ["Si", 0.666, 0.1661, 0.5477], ["Si", 0.8342, 0.5005, 0.5471], ["Si", 0.9993, 0.8332, 0.5478], ["Si", 0.9998, 0.333, 0.5483], ["C", 0.1667, 0.5, 0.5338], ["C", 0.3333, 0.8333, 0.5338], ["C", 0.1667, 1.0, 0.5338], ["C", 0.3333, 0.3333, 0.5338], ["C", 0.5, 0.6667, 0.5338], ["C", 0.5, 0.1667, 0.5338], ["C", 0.6667, 0.5, 0.5338], ["C", 0.8333, 0.8333, 0.5338], ["C", 0.6667, 1.0, 0.5338], ["C", 0.8333, 0.3333, 0.5338], ["C", 0.0, 0.6667, 0.5338], ["C", 0.0, 0.1667, 0.5338], ["Si", 0.1667, 0.5, 0.4922], ["Si", 0.3333, 0.8333, 0.4922], ["Si", 0.1667, 1.0, 0.4922], ["Si", 0.3333, 0.3333, 0.4922], ["Si", 0.5, 0.6667, 0.4922], ["Si", 0.5, 0.1667, 0.4922], ["Si", 0.6667, 0.5, 0.4922], ["Si", 0.8333, 0.8333, 0.4922], ["Si", 0.6667, 1.0, 0.4922], ["Si", 0.8333, 0.3333, 0.4922], ["Si", 0.0, 0.6667, 0.4922], ["Si", 0.0, 0.1667, 0.4922], ["C", 0.1667, 0.6667, 0.4783], ["C", 0.3333, 0.0, 0.4783], ["C", 0.1667, 0.1667, 0.4783], ["C", 0.3333, 0.5, 0.4783], ["C", 0.5, 0.8333, 0.4783], ["C", 0.5, 0.3333, 0.4783], ["C", 0.6667, 0.6667, 0.4783], ["C", 0.8333, 0.0, 0.4783], ["C", 0.6667, 0.1667, 0.4783], ["C", 0.8333, 0.5, 0.4783], ["C", 0.0, 0.8333, 0.4783], ["C", 0.0, 0.3333, 0.4783], ["Si", 0.1667, 0.6667, 0.4367], ["Si", 0.3333, 0.0, 0.4367], ["Si", 0.1667, 0.1667, 0.4367], ["Si", 0.3333, 0.5, 0.4367], ["Si", 0.5, 0.8333, 0.4367], ["Si", 0.5, 0.3333, 0.4367], ["Si", 0.6667, 0.6667, 0.4367], ["Si", 0.8333, 0.0, 0.4367], ["Si", 0.6667, 0.1667, 0.4367], ["Si", 0.8333, 0.5, 0.4367], ["Si", 0.0, 0.8333, 0.4367], ["Si", 0.0, 0.3333, 0.4367], ["C", 1.0, 0.5, 0.423], ["C", 0.1667, 0.8333, 0.423], ["C", 0.0, 0.0, 0.423], ["C", 0.1667, 0.3333, 0.423], ["C", 0.3333, 0.6667, 0.423], ["C", 0.3333, 0.1667, 0.423], ["C", 0.5, 0.5, 0.423], ["C", 0.6667, 0.8333, 0.423], ["C", 0.5, 1.0, 0.423], ["C", 0.6667, 0.3333, 0.423], ["C", 0.8333, 0.6667, 0.423], ["C", 0.8333, 0.1667, 0.423], ["Si", 1.0, 0.5, 0.3814], ["Si", 0.1667, 0.8333, 0.3814], ["Si", 0.0, 0.0, 0.3814], ["Si", 0.1667, 0.3333, 0.3814], ["Si", 0.3333, 0.6667, 0.3814], ["Si", 0.3333, 0.1667, 0.3814], ["Si", 0.5, 0.5, 0.3814], ["Si", 0.6667, 0.8333, 0.3814], ["Si", 0.5, 1.0, 0.3814], ["Si", 0.6667, 0.3333, 0.3814], ["Si", 0.8333, 0.6667, 0.3814], ["Si", 0.8333, 0.1667, 0.3814], ["C", 0.1667, 0.6667, 0.3675], ["C", 0.3333, 0.0, 0.3675], ["C", 0.1667, 0.1667, 0.3675], ["C", 0.3333, 0.5, 0.3675], ["C", 0.5, 0.8333, 0.3675], ["C", 0.5, 0.3333, 0.3675], ["C", 0.6667, 0.6667, 0.3675], ["C", 0.8333, 0.0, 0.3675], ["C", 0.6667, 0.1667, 0.3675], ["C", 0.8333, 0.5, 0.3675], ["C", 0.0, 0.8333, 0.3675], ["C", 0.0, 0.3333, 0.3675], ["H", 0.1667, 0.6667, 0.3439], ["H", 0.3333, 0.0, 0.3439], ["H", 0.1667, 0.1667, 0.3439], ["H", 0.3333, 0.5, 0.3439], ["H", 0.5, 0.8333, 0.3439], ["H", 0.5, 0.3333, 0.3439], ["H", 0.6667, 0.6667, 0.3439], ["H", 0.8333, 0.0, 0.3439], ["H", 0.6667, 0.1667, 0.3439], ["H", 0.8333, 0.5, 0.3439], ["H", 0.0, 0.8333, 0.3439], ["H", 0.0, 0.3333, 0.3439], ["Si", 0.9987, 0.4968, 0.9993], ["Si", 0.1719, 0.8355, 0.0001], ["Si", 0.0013, 0.0027, 0.9981], ["Si", 0.168, 0.3347, 0.9986], ["Si", 0.3301, 0.6658, 0.9994], ["Si", 0.3339, 0.1646, 0.9998], ["Si", 0.4975, 0.5025, 0.9999], ["Si", 0.6694, 0.835, 0.9988], ["Si", 0.5018, 0.9984, 0.9978], ["Si", 0.6623, 0.3297, 0.9984], ["Si", 0.8332, 0.665, 0.0082], ["Si", 0.8361, 0.168, 0.9985], ["C", 0.1643, 0.666, 0.0137], ["C", 0.3365, 0.0002, 0.0137], ["C", 0.1669, 0.1658, 0.013], ["C", 0.3322, 0.5009, 0.0138], ["C", 0.5011, 0.8319, 0.0128], ["C", 0.4994, 0.3346, 0.0132], ["C", 0.6671, 0.6678, 0.0141], ["C", 0.8351, 0.0007, 0.0127], ["C", 0.668, 0.1666, 0.0126], ["C", 0.8308, 0.4964, 0.0134], ["C", 0.0015, 0.8349, 0.0128], ["C", 0.0005, 0.3328, 0.0134], ["Si", 0.1668, 0.6664, 0.0551], ["Si", 0.3347, 0.9999, 0.055], ["Si", 0.1663, 0.1668, 0.0547], ["Si", 0.3324, 0.4996, 0.055], ["Si", 0.5003, 0.8335, 0.0546], ["Si", 0.4992, 0.3329, 0.0549], ["Si", 0.6658, 0.6668, 0.0562], ["Si", 0.8338, 0.0009, 0.0547], ["Si", 0.6665, 0.1662, 0.0545], ["Si", 0.8325, 0.4982, 0.056], ["Si", 0.0009, 0.8345, 0.0559], ["Si", 0.0004, 0.3331, 0.0548], ["C", 0.1667, 0.5, 0.0691], ["C", 0.3333, 0.8333, 0.0691], ["C", 0.1667, 1.0, 0.0691], ["C", 0.3333, 0.3333, 0.0691], ["C", 0.5, 0.6667, 0.0691], ["C", 0.5, 0.1667, 0.0691], ["C", 0.6667, 0.5, 0.0691], ["C", 0.8333, 0.8333, 0.0691], ["C", 0.6667, 1.0, 0.0691], ["C", 0.8333, 0.3333, 0.0691], ["C", 0.0, 0.6667, 0.0691], ["C", 0.0, 0.1667, 0.0691], ["Si", 0.1667, 0.5, 0.1108], ["Si", 0.3333, 0.8333, 0.1108], ["Si", 0.1667, 1.0, 0.1108], ["Si", 0.3333, 0.3333, 0.1108], ["Si", 0.5, 0.6667, 0.1108], ["Si", 0.5, 0.1667, 0.1108], ["Si", 0.6667, 0.5, 0.1108], ["Si", 0.8333, 0.8333, 0.1108], ["Si", 0.6667, 1.0, 0.1108], ["Si", 0.8333, 0.3333, 0.1108], ["Si", 0.0, 0.6667, 0.1108], ["Si", 0.0, 0.1667, 0.1108], ["C", 0.1667, 0.6667, 0.1247], ["C", 0.3333, 0.0, 0.1247], ["C", 0.1667, 0.1667, 0.1247], ["C", 0.3333, 0.5, 0.1247], ["C", 0.5, 0.8333, 0.1247], ["C", 0.5, 0.3333, 0.1247], ["C", 0.6667, 0.6667, 0.1247], ["C", 0.8333, 0.0, 0.1247], ["C", 0.6667, 0.1667, 0.1247], ["C", 0.8333, 0.5, 0.1247], ["C", 0.0, 0.8333, 0.1247], ["C", 0.0, 0.3333, 0.1247], ["Si", 0.1667, 0.6667, 0.1662], ["Si", 0.3333, 0.0, 0.1662], ["Si", 0.1667, 0.1667, 0.1662], ["Si", 0.3333, 0.5, 0.1662], ["Si", 0.5, 0.8333, 0.1662], ["Si", 0.5, 0.3333, 0.1662], ["Si", 0.6667, 0.6667, 0.1662], ["Si", 0.8333, 0.0, 0.1662], ["Si", 0.6667, 0.1667, 0.1662], ["Si", 0.8333, 0.5, 0.1662], ["Si", 0.0, 0.8333, 0.1662], ["Si", 0.0, 0.3333, 0.1662], ["C", 1.0, 0.5, 0.1799], ["C", 0.1667, 0.8333, 0.1799], ["C", 0.0, 0.0, 0.1799], ["C", 0.1667, 0.3333, 0.1799], ["C", 0.3333, 0.6667, 0.1799], ["C", 0.3333, 0.1667, 0.1799], ["C", 0.5, 0.5, 0.1799], ["C", 0.6667, 0.8333, 0.1799], ["C", 0.5, 1.0, 0.1799], ["C", 0.6667, 0.3333, 0.1799], ["C", 0.8333, 0.6667, 0.1799], ["C", 0.8333, 0.1667, 0.1799], ["Si", 1.0, 0.5, 0.2216], ["Si", 0.1667, 0.8333, 0.2216], ["Si", 0.0, 0.0, 0.2216], ["Si", 0.1667, 0.3333, 0.2216], ["Si", 0.3333, 0.6667, 0.2216], ["Si", 0.3333, 0.1667, 0.2216], ["Si", 0.5, 0.5, 0.2216], ["Si", 0.6667, 0.8333, 0.2216], ["Si", 0.5, 1.0, 0.2216], ["Si", 0.6667, 0.3333, 0.2216], ["Si", 0.8333, 0.6667, 0.2216], ["Si", 0.8333, 0.1667, 0.2216], ["C", 0.1667, 0.6667, 0.2355], ["C", 0.3333, 0.0, 0.2355], ["C", 0.1667, 0.1667, 0.2355], ["C", 0.3333, 0.5, 0.2355], ["C", 0.5, 0.8333, 0.2355], ["C", 0.5, 0.3333, 0.2355], ["C", 0.6667, 0.6667, 0.2355], ["C", 0.8333, 0.0, 0.2355], ["C", 0.6667, 0.1667, 0.2355], ["C", 0.8333, 0.5, 0.2355], ["C", 0.0, 0.8333, 0.2355], ["C", 0.0, 0.3333, 0.2355], ["H", 0.1667, 0.6667, 0.259], ["H", 0.3333, 0.0, 0.259], ["H", 0.1667, 0.1667, 0.259], ["H", 0.3333, 0.5, 0.259], ["H", 0.5, 0.8333, 0.259], ["H", 0.5, 0.3333, 0.259], ["H", 0.6667, 0.6667, 0.259], ["H", 0.8333, 0.0, 0.259], ["H", 0.6667, 0.1667, 0.259], ["H", 0.8333, 0.5, 0.259], ["H", 0.0, 0.8333, 0.259], ["H", 0.0, 0.3333, 0.259], ["O", 0.3378, 0.1609, 0.9639], ["O", 0.6075, 0.9407, 0.906], ["O", 0.8442, 0.3767, 0.8144], ["Dy", 0.6449, 0.82, 0.7391], ["Dy", 0.1826, 0.1454, 0.669], ["Dy", 0.8841, 0.821, 0.6742], ["O", 0.081, 0.986, 0.7046], ["O", 0.9896, 0.2008, 0.7056], ["Dy", 0.8233, 0.8062, 0.9289], ["Dy", 0.5868, 0.6029, 0.8583], ["Dy", 0.5356, 0.1926, 0.6697], ["O", 0.3581, 0.2895, 0.7681], ["O", 0.3163, 0.6678, 0.9638], ["O", 0.2715, 0.2255, 0.9119], ["O", 0.5178, 0.5029, 0.6391], ["O", 0.2048, 0.5348, 0.8164], ["O", 0.5704, 0.2518, 0.902], ["O", 0.0042, 0.5126, 0.6395], ["O", 0.1069, 0.3134, 0.7704], ["Dy", 0.8749, 0.2097, 0.7905], ["Dy", 0.8129, 0.0253, 0.8645], ["O", 0.4013, 0.9035, 0.8209], ["N", 0.7473, 0.225, 0.6978], ["Dy", 0.4468, 0.7136, 0.8061], ["Dy", 0.2714, 0.9972, 0.7984], ["Dy", 0.9678, 0.3235, 0.6649], ["O", 0.5059, 0.0073, 0.6406], ["O", 0.5045, 0.5219, 0.9645], ["O", 0.3245, 0.9469, 0.7546], ["O", 0.8429, 0.1662, 0.9621], ["N", 0.4561, 0.7139, 0.8558], ["O", 0.2133, 0.7458, 0.7172], ["Dy", 0.4393, 0.9027, 0.8728], ["Dy", 0.4887, 0.7291, 0.9306], ["Dy", 0.1836, 0.0059, 0.9294], ["O", 0.8164, 0.1423, 0.6388], ["O", 0.7835, 0.0808, 0.7479], ["N", 0.5126, 0.926, 0.7158], ["Dy", 0.1505, 0.6955, 0.6703], ["Dy", 0.0224, 0.7959, 0.8668], ["O", 0.5092, 0.9963, 0.9622], ["O", 0.6782, 0.8252, 0.963], ["O", 0.8766, 0.2352, 0.8965], ["O", 0.1562, 0.8475, 0.6394], ["N", 0.6508, 0.4803, 0.6892], ["Dy", 0.3597, 0.5267, 0.6749], ["Si", 0.5802, 0.0224, 0.8148], ["O", 0.997, 0.7628, 0.9167], ["O", 0.8188, 0.7774, 0.7594], ["Dy", 0.1488, 0.1738, 0.7396], ["O", 0.6138, 0.4049, 0.8489], ["O", 0.4968, 0.5322, 0.8075], ["O", 0.0252, 0.617, 0.7614], ["Si", 0.8567, 0.2038, 0.7224], ["Dy", 0.1542, 0.5198, 0.741], ["O", 0.43, 0.1845, 0.7108], ["Dy", 0.0175, 0.1994, 0.93], ["O", 0.9161, 0.3511, 0.7429], ["O", 0.9852, 0.4932, 0.964], ["N", 0.6496, 0.0977, 0.8483], ["Si", 0.6654, 0.4961, 0.6531], ["Dy", 0.89, 0.8922, 0.8015], ["Si", 0.3616, 0.8353, 0.7355], ["O", 0.6182, 0.6361, 0.9081], ["Dy", 0.7722, 0.3373, 0.8622], ["O", 0.2892, 0.6923, 0.9039], ["O", 0.3517, 0.1735, 0.6396], ["O", 0.6726, 0.8252, 0.6398], ["Dy", 0.6513, 0.967, 0.6715], ["Dy", 0.4851, 0.35, 0.9366], ["O", 0.6544, 0.3259, 0.9625], ["O", 0.1669, 0.3331, 0.9632], ["O", 0.2801, 0.3235, 0.7011], ["O", 0.6521, 0.385, 0.7531], ["Dy", 0.3856, 0.2264, 0.8701], ["O", 0.8169, 0.8029, 0.8502], ["O", 0.5663, 0.1388, 0.7917], ["O", 0.9659, 0.1218, 0.8239], ["O", 0.756, 0.8811, 0.6988], ["O", 0.0033, 0.9972, 0.9613], ["O", 0.8071, 0.648, 0.6383], ["O", 0.3631, 0.7187, 0.7597], ["Dy", 0.2545, 0.3373, 0.8083], ["O", 0.3263, 0.6692, 0.642], ["O", 0.1659, 0.3275, 0.6419], ["O", 0.4712, 0.6088, 0.7169], ["Dy", 0.8207, 0.4755, 0.7203], ["O", 0.959, 0.6853, 0.6978], ["Dy", 0.6698, 0.1503, 0.9312], ["Dy", 0.5554, 0.134, 0.7407], ["Dy", 0.0314, 0.5896, 0.8099], ["O", 0.2535, 0.9699, 0.8815], ["O", 0.0648, 0.8177, 0.8183], ["Dy", 0.1256, 0.6619, 0.9362], ["O", 0.324, 0.3969, 0.8594], ["O", 0.1462, 0.501, 0.6921], ["O", 0.9455, 0.9972, 0.9026], ["O", 0.0932, 0.002, 0.7728], ["O", 0.9965, 0.998, 0.6404], ["O", 0.0076, 0.583, 0.8608], ["O", 0.1746, 0.8447, 0.9642], ["Dy", 0.566, 0.3591, 0.7994], ["Dy", 0.2375, 0.5411, 0.8652], ["N", 0.6649, 0.9351, 0.7998], ["Dy", 0.0511, 0.8191, 0.7394], ["Dy", 0.4867, 0.4117, 0.7265], ["N", 0.6745, 0.3574, 0.6382], ["O", 0.3463, 0.1939, 0.8228]]}, "definitions": "The barrier for holes is the channel's valence edge less the insulator's, and that for electrons is the insulator's conduction edge less the channel's. By our own rule, the glass's valence edge passes over one filled level for every 20 anions, which in oxides usually puts it 0.2 to 0.7 eV under the highest, and with nitrogen can put it further. Its conduction edge passes over up to as many empty levels that are spread over fewer than ten atoms.", "run_times": ["r²SCAN and HSE06 on the channel's crystal in our DFT code (8 atoms): 8 s on 16 vCPUs (Intel Xeon).", "melt, quench and vibrations of the glass with PET-MAD, 6 runs (99 atoms): 1,351 to 1,722 s each on 4 vCPUs (AMD EPYC).", "r²SCAN relaxation of the glass in our DFT code, 6 runs (99 atoms): 320 to 994 s each on 16 vCPUs (Intel Xeon).", "levels of the glass in our DFT code, once with HSE06 and twice with dielectric-dependent PBE0, 6 runs (99 atoms): 494 to 2,097 s each on 16 vCPUs (Intel Xeon).", "melt and quench of the insulator on the channel with PET-MAD, 10 runs (276 atoms): 872 to 1,793 s each on 16 vCPUs (AMD EPYC, Intel Xeon).", "r²SCAN relaxation of the stack in our DFT code, 10 runs (372 atoms): 273 to 887 s each on 16 vCPUs (AMD EPYC, Intel Xeon)."]}